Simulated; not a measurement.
{"formula": "LaScO3", "space_group": "Pnma", "property": "the band gap in the modified Becke–Johnson potential, a semilocal stand-in for a hybrid", "method": {"name": "the mBJ potential, starting from the crystal as relaxed in r²SCAN", "program": "VASP 6.6.1", "run_in": "mBJ", "in_general": "Tran and Blaha's potential (2009) is made for gaps. It is self-consistent on the ground state's structure and magnetic order, without spin–orbit coupling. In our tests against measured gaps, it erred by 0.2 eV without bias for 29 common s–p semiconductors, where r²SCAN was 0.55 too low. mBJ averaged 0.7 too low for wide-gap insulators, 0.4 for empty d shells and 1.3 for copper(I). Open d shells can be far off. VASP gives the potential and its levels, and our own scripts find the band edges.", "caveats": ["The authors of mBJ fitted its two parameters to the measured band gaps of 23 solids, and this crystal may have been among them."]}, "structure": {"cell": {"a": 5.796, "b": 8.097, "c": 5.678}, "sites": [["La", "4c", 0.0438, 0.25, 0.4891], ["Sc", "4a", 0, 0, 0], ["O", "4c", 0.4679, 0.25, 0.598], ["O", "8d", 0.2042, 0.5522, 0.7043]], "relaxed_in": "r²SCAN", "starting_structure": "a measured one from the Crystallography Open Database"}, "values": {"band_gap_in_mBJ_in_eV": 4.57, "excess_of_the_least_direct_gap_over_the_band_gap_in_mBJ_in_eV": 0}, "notes_on_the_results": {"notes": ["Band gap in mBJ, by VASP, on the structure that r²SCAN gave: 4.57 eV, direct, at Γ.", "The potential's strength c, which follows from the cell's mean of |∇ρ|/ρ, is 1.39. Becke and Johnson's own potential has c = 1.", "Band gap in r²SCAN itself, by our DFT code in the ground state: 4.50 eV, direct, at Γ."]}, "run_times": {"this_calculation": ["VASP, mBJ ground state and band-edge search, with its SCF unconverged (20 atoms, 36 k-points): 28 min on 16 vCPUs (AMD EPYC).", "VASP, mBJ ground state and band-edge search (20 atoms, 36 k-points): 24 min on 16 vCPUs (AMD EPYC).", "Together these used 14 vCPU-hours."]}}